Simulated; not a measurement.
{"formula": "Y2Pd2Ge3", "space_group": "Cmcm", "property": "relaxed structure and formation energy", "method": {"name": "r²SCAN", "program": "dft", "known_error": "On alloys and other crystals with few anions or none in our tests, it missed measured formation enthalpies by 0.05 eV per atom and volumes by 1.5% on average. Its competing phases and elements may have used any of our builds. Put on one zero, their energies agreed within 0.13 meV per atom in nine of ten, but about one magnetic run in fifty ended in another state."}, "notes": ["A learned potential took the relaxation's first steps, and DFT finished it. No distortion of lower symmetry was looked for, except any that an order of spins or orbitals brings, so the crystal may be unstable against one.", "The hull is built from a list of measured and predicted phases of these elements, in the same method. Most of those were relaxed by a learned potential and then loosely by DFT, which in a few left the potential's cell as it was.", "In our tests the cohesive energies of 22 transition metals missed by 0.4 eV per atom on average, and a compound carries its elements' errors in proportion.", "The states at the Fermi level are averaged over about 0.1 eV.", "A label such as Y1 counts that element's sites, in the structure's order.", "The formation energy is relative to hcp Y (ferromagnetic in r²SCAN, unlike the real metal; the moments lower that metal by about 40 meV per Y atom), fcc Pd (ferromagnetic in r²SCAN, unlike the real metal; the moments lower that metal by about 10 meV per Pd atom) and diamond Ge.", "Our list of phases has no other structure of this formula, so none was compared."], "values": {"formation_energy_eV_per_atom": -0.911, "energy_above_hull_meV_per_atom": 4, "cohesive_energy_eV_per_atom": 4.92, "band_gap_eV": 0.0, "states_at_fermi_level_per_eV_per_atom": 0.44, "unenhanced_sommerfeld_coefficient_mJ_per_K2_per_mol_of_atoms": 1.04, "density_g_per_cm3": 7.55, "volume_Å3_per_atom": 19.13, "magnetic_order": "none", "dimensions_of_bonding": 3, "is_polar": false, "nearest_neighbours_Å": {"Ge–Ge": 2.46, "Pd–Ge": 2.53, "Y–Ge": 2.99}, "neighbours": {"Y1": "9 Ge (4 at 3.06, 1 at 3.08 and 4 at 3.25 Å)", "Y2": "6 Ge (4 at 2.99 and 2 at 3.04 Å) and 6 Pd at 3.06 Å", "Pd": "4 Ge (1 at 2.53, 1 at 2.57 and 2 at 2.58 Å), 3 Pd (1 at 2.82 and 2 at 2.98 Å) and 3 Y at 3.06 Å", "Ge1": "6 Pd (2 at 2.57 and 4 at 2.58 Å) and 3 Y (2 at 3.04 and 1 at 3.08 Å)", "Ge2": "2 Ge at 2.46 and 2.57 Å, 1 Pd at 2.53 Å and 6 Y (2 at 2.99, 2 at 3.06 and 2 at 3.25 Å)"}, "shortest_distances_of_other_pairs_Å": {"Y–Y": 3.8}, "lowest_mixture_of_other_formulas": [{"formula": "Y5Pd4Ge6", "space_group": "Immm", "share_of_atoms": 0.625, "formation_energy_eV_per_atom": -1.002, "structure_is_by_analogy": true}, {"formula": "YPd2Ge2", "space_group": "I4/mmm", "share_of_atoms": 0.268, "formation_energy_eV_per_atom": -0.837, "structure_is_by_analogy": true}, {"formula": "Y2PdGe6", "space_group": "Cmce", "share_of_atoms": 0.107, "formation_energy_eV_per_atom": -0.611, "structure_is_by_analogy": true}], "energy_above_that_mixture_meV_per_atom": 4}, "structure": {"cell": {"a": 4.207, "b": 18.158, "c": 7.012}, "sites": [["Y", "4c", 0, 0.0538, 0.25], ["Y", "4c", 0, 0.8445, 0.25], ["Pd", "8f", 0, 0.3051, 0.549], ["Ge", "4c", 0, 0.2232, 0.25], ["Ge", "8f", 0, 0.4372, 0.0665]], "relaxed_in": "r²SCAN", "before_relaxation": {"source": "a calculated one from the Alexandria database", "space_group": "Cmcm", "cell": {"a": 4.224, "b": 18.309, "c": 7.052}, "sites": [["Y", "4c", 0, 0.0535, 0.25], ["Y", "4c", 0, 0.8447, 0.25], ["Pd", "8f", 0, 0.3056, 0.5488], ["Ge", "4c", 0, 0.2229, 0.25], ["Ge", "8f", 0, 0.4371, 0.0661]]}}, "notes_on_the_results": {"notes": ["The relaxed crystal is itself among the listed phases, one from Alexandria.", "No lower state came from starting with parallel or opposed spins."]}, "run_times": {"relaxation_and_ground_state": ["The learned potential PET-MAD, first guess at the structure, which DFT may not use (14 atoms): 17 s on 4 vCPUs (AMD EPYC).", "r²SCAN single point, 11 runs: from 17 s (14 atoms, 36 k-points, spin-polarised) to 2.0 min (14 atoms, 360 k-points) on 4 vCPUs, summing to 8.8 min.", "r²SCAN relaxation (14 atoms, 162 k-points, 5 steps): 36 s on 4 vCPUs (Intel Xeon 6975P-C).", "r²SCAN single point with band energies (14 atoms, 200 k-points, bands at 168 k-points): 44 s on 4 vCPUs (AMD EPYC).", "Together these used 42 vCPU-minutes."]}}